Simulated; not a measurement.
{"formula": "AlGeBr5", "space_group": "Cc", "property": "orbital make-up of the electronic states", "method": {"name": "r²SCAN+rVV10, with Löwdin's projections of the states", "program": "our DFT code", "known_error": "In our tests on 61 crystals, our DFT code and VASP agreed within 0.05 eV on a centre and 1 point on a share nine times in ten, but another choice of orbitals often changes a share by 10 to 60% of itself, and typically moves a centre by 0.1 eV, or by 0.3 for an early metal's d and 0.7 for a metal's p."}, "notes": ["Our DFT code projects the states on free atoms' orbitals, made orthogonal by Löwdin's method, and our own script averages over energy, so counts and shares are approximate.", "A shell's centre is the mean energy of the middle 80% of its filled states, over all its element's atoms, and its marks are the means around their 10% and 90% points. Its count includes its share of the bonds, so a formally empty shell has one too.", "Energies are from the valence-band top, and states are counted down to −17 eV. A shell may have gaps between its marks, so its centre is a mean and needn't be a level. Weight in a distant band can pull a mark far out, and the centre too.", "The shares of the highest filled and the lowest empty state are means over any states that are degenerate with them. Those within 0.3 eV can differ, since a flatter band nearby can outweigh that state.", "The rest of the states lies in shells that aren't named, such as most elements' outer s, or in no orbital, as between the atoms.", "These states are calculated without spin–orbit coupling, which would split Br 4p.", "The remaining notes are on the crystal's structure and ground state.", "The gap of a halide in r²SCAN+rVV10 is typically 25 to 35% too narrow, by our tests."], "caution": "The crystal's structure or ground state is in some doubt; see the notes after the results.", "values": {"filled_shells": {"Al 3p": {"electrons_per_atom": 1.5, "centre_eV": null, "lower_mark_eV": null, "upper_mark_eV": -2.1}, "Ge 4s": {"electrons_per_atom": 1.9, "centre_eV": -5.97, "lower_mark_eV": -9.6, "upper_mark_eV": -0.4}, "Ge 4p": {"electrons_per_atom": 1.7, "centre_eV": null, "lower_mark_eV": null, "upper_mark_eV": -0.9}, "Br 4p": {"electrons_per_atom": 5.3, "centre_eV": -1.99, "lower_mark_eV": -4.1, "upper_mark_eV": -0.8}}, "shares_within_0.3_eV_of_the_valence_band_top_percent": {"Br 4p": 71, "Ge 4s": 19, "Ge 4p": 8, "Al 3p": 1, "the rest": 2}, "shares_within_0.3_eV_of_the_conduction_band_bottom_percent": {"Ge 4p": 62, "Br 4p": 15, "Al 3p": 5, "the rest": 18}, "shares_of_the_highest_filled_state_percent": {"Br 4p": 68, "Ge 4s": 22, "Ge 4p": 8, "Al 3p": 1, "the rest": 1}, "shares_of_the_lowest_empty_state_percent": {"Ge 4p": 62, "Br 4p": 13, "Al 3p": 5, "the rest": 20}}, "structure": {"cell": {"a": 11.198, "b": 9.168, "c": 10.116, "beta": 116.74}, "sites": [["Al", "4a", 0, 0.1879, 0], ["Ge", "4a", 0.2522, 0.2087, 0.7304], ["Br", "4a", 0.0852, 0.3001, 0.5077], ["Br", "4a", 0.1273, 0.3124, 0.9101], ["Br", "4a", 0.1442, 0.0614, 0.2156], ["Br", "4a", 0.3382, 0.4479, 0.3204], ["Br", "4a", 0.4198, 0.1231, 0.5941]], "relaxed_in": "r²SCAN+rVV10", "starting_structure": "a calculated one from the Alexandria database"}, "ground_state": {"method": "r²SCAN+rVV10", "program": "our DFT code", "energy_above_hull_meV_per_atom": 51, "magnetic_order": "none"}, "notes_on_the_results": {"notes": ["Part of Al 3p lies far down, among the s bands, which pull its lower mark down to −14.6 eV, and can pull its centre too, which comes out at −6.96 eV, so neither is given as a value.", "Part of Ge 4p lies far down, among the s bands, which pull its lower mark down to −12.9 eV, and can pull its centre too, which comes out at −3.66 eV, so neither is given as a value.", "The remaining notes are on the crystal's structure and ground state.", "The crystal's relaxation moved far from the starting structure."]}, "run_times": {"this_property": ["Our DFT code, r²SCAN+rVV10 single point with density of states (14 atoms, 48 k-points, 384-point k-mesh for the density of states): 89 s on 16 vCPUs (Intel Xeon)."]}}